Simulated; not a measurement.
{"formula": "Li8ReO6", "space_group": "R-3", "property": "relaxed structure and formation energy", "method": {"name": "r²SCAN", "program": "dft", "known_error": "On oxides and halides in our tests, it missed measured formation enthalpies by 0.07 eV per atom and volumes by 1% on average. Its competing phases and elements may have used any of our builds. Put on one zero, their energies agreed within 0.13 meV per atom in nine of ten, but about one magnetic run in fifty ended in another state."}, "notes": ["A learned potential took the relaxation's first steps, and DFT finished it. No distortion of lower symmetry was looked for, except any that an order of spins or orbitals brings, so the crystal may be unstable against one.", "The values with spin–orbit coupling rest on a further run, with no atom moved and the spins started along c. All the others leave it out.", "The hull is built from a list of measured and predicted phases of these elements, in the same method. Most of those were relaxed by a learned potential and then loosely by DFT, which in a few left the potential's cell as it was.", "In our tests the cohesive energies of 22 transition metals missed by 0.4 eV per atom on average, and a compound carries its elements' errors in proportion.", "A label such as Li1 counts that element's sites, in the structure's order.", "The formation energy is relative to bcc Li, hcp Re and O₂ molecules.", "Our list of phases has no other structure of this formula, so none was compared.", "Its gap is called direct or indirect in the zone of the magnetic cell, which is twice as large as the crystal's primitive cell and folds its bands.", "With spin–orbit coupling a gap in r²SCAN is usually too narrow, so it needn't be nearer the real one than the gap without.", "The magnetic orders were compared without spin–orbit coupling, which is strong on Re, and can change which is lowest.", "r²SCAN can choose the wrong magnetic order, or give one to a crystal that really has none."], "caution": "Some of these results are doubtful; see the notes after them.", "values": {"formation_energy_eV_per_atom": -1.95, "energy_above_hull_meV_per_atom": 50, "cohesive_energy_eV_per_atom": 4.43, "band_gap_eV": 1.94, "gap_is_direct": true, "least_direct_gap_eV": 1.94, "density_g_per_cm3": 4.43, "volume_Å3_per_atom": 8.44, "magnetic_order": "antiferromagnetic", "kind_of_order_is_decided_in_this_method": true, "net_moment_μB_per_formula_unit": 0.0, "formation_energy_with_spin_orbit_eV_per_atom": -1.945, "band_gap_with_spin_orbit_eV": 1.75, "dimensions_of_bonding": 3, "is_polar": false, "nearest_neighbours_Å": {"Li–O": 1.87, "Re–O": 2.06}, "neighbours": {"Li1": "6 O (3 at 2.12 and 3 at 2.33 Å) [LiO₆ octahedron, uneven bonds, angles 83 to 96°]", "Li2": "4 O at 1.87 to 2.02 Å [LiO₄ tetrahedron, angles 98 to 122°]", "Re": "6 O at 2.06 Å [ReO₆ octahedron]", "O": "6 Li at 1.87 to 2.33 Å and 1 Re at 2.06 Å"}, "shortest_distances_of_other_pairs_Å": {"Li–Li": 2.3, "Li–Re": 2.66}, "lowest_mixture_of_other_formulas": [{"formula": "Li2O", "space_group": "Fm-3m", "share_of_atoms": 0.514, "formation_energy_eV_per_atom": -1.982, "structure_is_from": "the Materials Project"}, {"formula": "Li5ReO6", "space_group": "C2/m", "share_of_atoms": 0.457, "formation_energy_eV_per_atom": -2.145, "structure_is_from": "the Materials Project"}, {"formula": "Re", "share_of_atoms": 0.029}], "energy_above_that_mixture_meV_per_atom": 50}, "structure": {"cell": {"a": 5.388, "c": 15.111}, "sites": [["Li", "6c", 0, 0, 0.3421], ["Li", "18f", 0.0167, 0.3706, 0.8808], ["Re", "3a", 0, 0, 0], ["O", "18f", 0.0106, 0.315, 0.0803]], "relaxed_in": "r²SCAN", "before_relaxation": {"source": "a calculated one from the Open Quantum Materials Database", "space_group": "R-3", "cell": {"a": 5.409, "c": 15.116}, "sites": [["Li", "6c", 0, 0, 0.3424], ["Li", "18f", 0.0176, 0.3711, 0.8808], ["Re", "3a", 0, 0, 0], ["O", "18f", 0.0109, 0.3159, 0.0799]]}}, "notes_on_the_results": {"notes": ["Through its 6 O, Li1 shares edges with 9 Li and 3 Re, and corners with 12 Li (Li–O–Li 120 to 162°). Through its 4 O, Li2 shares edges with 5 Li and 1 Re, and corners with 10 Li (Li–O–Li 99 to 162°) and 2 Re. Through its 6 O, Re shares edges with 12 Li, and corners with 12 Li.", "Without a U, the gap in r²SCAN of a compound with moments on an open d shell can be several times too narrow."]}, "run_times": {"relaxation_and_ground_state": ["The learned potential PET-MAD, first guess at the structure, which DFT may not use (15 atoms): 20 s on 4 vCPUs (AMD EPYC).", "r²SCAN single point, 6 runs (15 atoms): from 5 s (81 k-points, light settings) to 9 s (128 k-points, spin-polarised, light settings) on 4 vCPUs (Intel Xeon), summing to 45 s.", "r²SCAN single point, 6 runs (spin-polarised): from 6 s (30 atoms, 49 k-points, light settings) to 55 s (30 atoms, 200 k-points) on 16 vCPUs (Intel Xeon), summing to 1.8 min.", "r²SCAN relaxation (15 atoms, 81 k-points, spin-polarised, 6 steps): 5 s on 16 vCPUs (AMD EPYC).", "r²SCAN single point with band energies, 3 runs (30 atoms, spin-polarised): from 10 s (24 k-points, bands at 13 k-points) to 1.8 min (200 k-points, bands at 146 k-points) on 16 vCPUs (Intel Xeon), summing to 2.7 min.", "r²SCAN+SOC single point with band energies, 2 runs (30 atoms, 24 k-points): 33 s (bands at 13 k-points) and 41 s (with a search for the band edges over many further k-points) on 16 vCPUs (Intel Xeon).", "Together these used 97 vCPU-minutes."]}}